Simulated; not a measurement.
{"formula": "NaScIn2Br6", "space_group": "R3", "property": "refractive index and optical absorption", "method": {"name": "r²SCAN+rVV10 by independent particles, moved to HSE06's gap, without excitons, local fields, phonons or spin–orbit coupling", "program": "dft", "known_error": "In our tests on 54 crystals with direct gaps over 1.2 eV, it missed the refractive index measured below the gap by 3% on average, while Abbe numbers were about a quarter too high, and absorption near the edge was often only half the measured."}, "notes": ["The onsets share the error of HSE06's gap. In our tests on 31 oxides and halides of Zn, Cd, Ga, In, Ge, Sn or Sb, HSE06's gap was nearly always narrower than the measured one, by 0.55 eV on average.", "Coordinates of k are in the reciprocal axes of the conventional cell.", "The remaining notes are on the crystal's structure and ground state.", "The gap of a halide in r²SCAN+rVV10 is typically 25 to 35% too narrow, by our tests."], "structure": {"cell": {"a": 7.705, "c": 18.065}, "sites": [["Na", "3a", 0, 0, 0], ["Sc", "3a", 0, 0, 0.4968], ["In", "3a", 0, 0, 0.2663], ["In", "3a", 0, 0, 0.7702], ["Br", "9b", 0.0149, 0.4327, 0.2429], ["Br", "9b", 0.0994, 0.7379, 0.076]], "relaxed_in": "r²SCAN+rVV10", "starting_structure": "a calculated one from the Alexandria database"}, "values": {"refractive_index_at_long_wavelengths": 2.07, "electronic_permittivity": 4.27, "refractive_index_at_589_nm": 2.17, "refractive_index_at_589_nm_by_polarisation": {"across c": 2.18, "along c": 2.13}, "birefringence_at_long_wavelengths": 0.038, "birefringence_at_589_nm": 0.049, "abbe_number": 14, "onset_of_direct_absorption_at_1_per_μm_eV": 3.62, "onset_above_band_gap_eV": 0.09, "onset_of_direct_absorption_at_10_per_μm_eV": 3.71, "direct_absorption_at_589_nm_per_μm": 0, "efficiency_of_an_ideal_solar_cell_0.5_μm_thick_by_direct_absorption_percent": 0.9}, "ground_state": {"method": "r²SCAN+rVV10", "program": "dft", "energy_above_hull_meV_per_atom": 21, "magnetic_order": "none"}, "notes_on_the_results": {"notes": ["Every transition is moved up by 0.72 eV, which makes the least direct gap 3.55 eV, as in HSE06. The band gap in HSE06 is 3.53 eV, and without phonons nothing is absorbed between the two.", "The transition across r²SCAN+rVV10's least direct gap, at the zone-boundary point k = (0, 0, 1.5), is weak: its Kane energy 2|p|²/m is 0.15 eV, as a mean over polarisations (0.00 across c and 0.46 along c). The first transition at that point whose mean Kane energy is 1 eV or more lies 1.00 eV higher.", "The polarisations' onsets lie close together: their spread, from where one reaches 1 per μm to where all do, is 0.02 eV.", "Up to 11 eV, the mean ε₂, smoothed by 0.1 eV, has peaks of 3.6 at 3.9 eV, 6.1 at 5.0 eV and 7.6 at 5.9 eV."]}, "run_times": {"this_property": ["HSE06 single point with band energies (10 atoms, 3×3×3 k-mesh, bands at 3 k-points): 19 s on 16 vCPUs (Intel Xeon).", "r²SCAN+rVV10 single point with independent-particle optics (10 atoms, 4×4×4 k-mesh, 104 bands, k·p interpolation between the k-points): 86 s on 4 vCPUs (Intel Xeon).", "r²SCAN+rVV10 single point with independent-particle optics (10 atoms, 4×4×4 k-mesh, 1 k-point for the optics, 28 empty bands): 46 s on 4 vCPUs (Intel Xeon).", "Together these used 14 vCPU-minutes."]}}